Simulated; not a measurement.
{"formula": "Sc5NpN6", "space_group": "C2/m", "property": "band gap", "method": {"name": "HSE06, without phonons or spin–orbit coupling", "program": "dft", "known_error": "In our tests HSE06 left no gap in two magnets that are measured to have one of about 1 eV or more."}, "notes": ["The calculation keeps the crystal's symmetry, so it could miss a gap that needs orbitals or charges to order, or atoms to pair.", "The remaining notes are on the crystal's structure and ground state.", "A partly filled 5f shell has several states in r²SCAN, and a calculation can end in one that is up to 0.1 eV per atom above the lowest, with another gap and another ranking of the magnetic orders. In our tests, r²SCAN's volumes for metals with moments on uranium, plutonium or americium ran from 6% too small to 15% too large.", "The ground state's moments on neptunium are the spins alone, without the orbital moments that spin–orbit coupling brings. The real moments on neptunium, and their order, may be quite different, and in many such metals they vanish.", "DFT can miss strong correlation in the 5f bands of neptunium, so the real states at the Fermi level may be quite different.", "r²SCAN can give a metal moments that are too large, or that the real one lacks, and can choose the wrong order."], "caution": "Some of these results are doubtful; see the notes after them.", "values": {"band_gap_eV": 0.0}, "structure": {"cell": {"a": 5.611, "b": 9.73, "c": 5.604, "beta": 109.37}, "sites": [["Sc", "2a", 0, 0, 0], ["Sc", "4g", 0, 0.3298, 0], ["Sc", "4h", 0, 0.1661, 0.5], ["Np", "2d", 0, 0.5, 0.5], ["N", "4i", 0.2456, 0, 0.7512], ["N", "8j", 0.2538, 0.3308, 0.7537]], "relaxed_in": "r²SCAN", "starting_structure": "a calculated one from the Alexandria database"}, "ground_state": {"method": "r²SCAN", "program": "dft", "energy_above_hull_meV_per_atom": 32, "band_gap_eV": 0.0, "band_gap_with_spin_orbit_eV": 0.0, "magnetic_order": "antiferromagnetic"}, "notes_on_the_results": {"notes": ["HSE06's state is the lower of two that were found with the d or f orbitals filled differently, by 8 meV per atom."]}, "run_times": {"this_property": ["HSE06 single point with band energies (24 atoms, 75 k-points, bands at 9 k-points, spin-polarised): 71 min on 16 vCPUs (Intel Xeon).", "HSE06 single point with band energies, 3 runs (24 atoms, 75 k-points, bands at 9 k-points, spin-polarised): 12 to 28 min each on 32 vCPUs (Intel Xeon), summing to 62 min.", "PBEsol+U single point, 3 runs (24 atoms, 12 k-points, spin-polarised): 24 to 73 s each on 4 vCPUs (Intel Xeon), summing to 2.5 min.", "PBEsol+U search for the lowest filling of the orbitals (24 atoms, 12 k-points, spin-polarised, light settings): 50 s on 4 vCPUs (Intel Xeon).", "Together these used 52 vCPU-hours."]}}